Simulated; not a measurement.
{"formula": "Ho", "space_group": "P6_3/mmc", "property": "relaxed structure and ground state", "method": {"name": "r²SCAN", "program": "VASP 6.6.1", "in_general": "The crystal is relaxed with density functional theory in VASP, a plane-wave PAW code, using r²SCAN, a meta-GGA functional, with spin. DFT starts from a learned potential's guess (PET-MAD or PET-OMat) where that lies near the starting structure, and from the starting structure too where the guess goes far. A few collinear magnetic orders are tried wherever a moment survives, and the relaxation keeps the starting symmetry unless such an order lowers it. All this is at 0 K, for perfectly ordered crystals, without zero-point energy, spin–orbit coupling, a Hubbard U or long-range dispersion forces. VASP gives the energies, forces and stresses, and our own optimiser moves the atoms and the cell, with the stress corrected for the finite cutoff.", "caveats": ["Holding 4f in the core leaves false steps in formation energy. Beyond La's own error against measurement, our sesquioxides in plain r²SCAN are bound too weakly by 0.4 eV for each Pr, 0.2 for Nd and 0.1 for Sm, Gd or Lu, and too strongly by 0.1 for Tb to Er and 0.25 for Tm.", "The steps are smaller in halides and alloys. The energy above competing phases mostly cancels these steps. A frozen 4f shell overstates the lanthanides' contraction. In our r²SCAN tests against measured cells, insulators' volumes were typically 2% too large with Pr or Nd and 1 to 2% too small with Dy to Tm, against 0.5% too large with Y, La or Lu.", "Our PAW files hold the 4f electrons of Ho in the core, as those of a trivalent ion, so its 4f moments and levels are left out unless a method treats that shell by name."]}, "notes": ["Ho is calculated as trivalent, with its 4f electrons held in the core, so their moment and levels are left out.", "Holding 4f in the core leaves false steps in formation energy. Beyond La's own error against measurement, our sesquioxides in plain r²SCAN are bound too weakly by 0.4 eV for each Pr, 0.2 for Nd and 0.1 for Sm, Gd or Lu, and too strongly by 0.1 for Tb to Er and 0.25 for Tm. The steps are smaller in halides and alloys. The energy above competing phases mostly cancels these steps. A frozen 4f shell overstates the lanthanides' contraction. In our r²SCAN tests against measured cells, insulators' volumes were typically 2% too large with Pr or Nd and 1 to 2% too small with Dy to Tm, against 0.5% too large with Y, La or Lu."], "values": {"volume_Å3_per_atom": 31.79, "density_g_per_cm3": 8.61, "formation_energy_eV_per_atom": 0.0, "band_gap_eV": 0.0, "magnetic_order_without_4f_moments": "ferromagnetic", "net_spin_moment_without_4f_moments_μB_per_formula_unit": 0.6, "largest_atomic_spin_moment_without_4f_moments_μB": 0.35}, "structure": {"cell": {"a": 3.58, "c": 5.73}, "sites": [["Ho", "2c", "1/3", "2/3", 0.25]], "relaxed_in": "r²SCAN", "starting_structure": "a measured one from the Crystallography Open Database", "before_relaxation": {"space_group": "P6_3/mmc", "cell": {"a": 3.577, "c": 5.616}, "sites": [["Ho", "2c", "1/3", "2/3", 0.25]]}}, "measured": ["Measured at an unlisted temperature: a = 3.577 Å and c = 5.616 Å (Spedding et al., Acta Crystallographica, 1956; COD 9010994). The relaxed volume is 2.2% larger."], "notes_on_the_results": {"notes": ["Relaxed Ho: space group P6_3/mmc, 2 atoms in the primitive cell, 31.79 Å³ per atom, 8.61 g/cm³", "Neighbours: Ho has 12 Ho (6 at 3.53 and 6 at 3.58 Å) [anticuboctahedron].", "Formation energy: 0.000 eV per atom, from hcp Ho (space group P6_3/mmc, with weak ferromagnetic 5d moments in r²SCAN; another order or stacking of that metal may lie slightly lower).", "Magnetism: undecided, since the lowest states are too close to rank with confidence. One has opposed spins and no net moment, and the results here are for another, which is ferromagnetic, with a net moment of 0.60 μB per formula unit (μ₀M = 0.219 T). The moments within atomic spheres, whose radii are about 0.4 of each atom's shortest bond and so grow with it, are Ho 0.35 μB. Ho's 4f moment is left out, since its 4f electrons are held in the core.", "This is the lowest state found from seven collinear starts. On the structure relaxed from parallel spins, rougher runs with fewer k-points give the states these energies in meV per Ho, by the share of Ho–Ho pairs that are opposed: parallel, 0; half at 3.53 Å (0.2 μB on Ho), +3.2; no moments, +27. With each relaxed and with the full k-points, the best other state lies 3.7 meV per Ho higher.", "Band gap (r²SCAN): none, so it is a metal. The density of states at the Fermi level, averaged over about 0.1 eV, is 0.85 per eV per atom. Its spin polarisation is 1%, in favour of the minority spin."]}, "run_times": {"this_calculation": ["VASP, r²SCAN single point, 10 runs (light settings): from 15 s (2 atoms, 847 k-points) to 3.3 min (4 atoms, 378 k-points, spin-polarised) on 4 vCPUs, summing to 14 min.", "VASP, r²SCAN single point (4 atoms, 576 k-points, spin-polarised, light settings): 4.6 min on 16 vCPUs (Intel Xeon).", "The learned potential PET-OMat, finite-difference Hessian to precondition DFT's relaxation, 5 runs: from 8 s to 11 s (both of those: 4 atoms) on 4 vCPUs, summing to 48 s.", "VASP, r²SCAN relaxation (2 atoms, 847 k-points, spin-polarised, 4 steps): 3.6 min on 4 vCPUs (Intel Xeon).", "VASP, r²SCAN relaxation, 4 runs (spin-polarised): from 3.9 min (2 atoms, 2,250 k-points, 3 steps) to 8.6 min (4 atoms, 1,125 k-points, 3 steps) on 16 vCPUs, summing to 21 min.", "VASP, r²SCAN single point with band energies (2 atoms, 2,250 k-points, bands at 155 k-points, spin-polarised): 68 s on 16 vCPUs (Intel Xeon).", "Together these used 8.2 vCPU-hours."]}}